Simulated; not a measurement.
{"formula": "Na2TiV2O6", "space_group": "C2/m", "property": "relaxed structure and formation energy", "method": {"name": "r²SCAN+U (U = 1.4 eV on Ti and 1 eV on V)", "program": "dft", "known_error": "On oxides and halides with a U in our tests, it missed measured formation enthalpies by 0.03 eV per atom and volumes by 1% on average. Its competing phases and elements may have used any of our builds. Put on one zero, their energies agreed within 0.13 meV per atom in nine of ten, but about one magnetic run in fifty ended in another state."}, "notes": ["A learned potential took the relaxation's first steps, and DFT finished it. No distortion of lower symmetry was looked for, except any that an order of spins or orbitals brings, so the crystal may be unstable against one.", "The hull is built from a list of measured and predicted phases of these elements, in the same method. Most of those were relaxed by a learned potential and then loosely by DFT, which in a few left the potential's cell as it was.", "The energies of the metals with a U, and of O₂, F₂ and Cl₂, each have a shift that is fitted to measured formation enthalpies.", "A label such as O1 counts that element's sites, in the structure's order.", "The formation energy is relative to bcc Na, Ti's fitted energy, V's fitted energy and O₂'s fitted energy.", "Our list of phases has no other structure of this formula, so none was compared.", "Its gap is called direct or indirect in the zone of the magnetic cell, which is twice as large as the crystal's primitive cell and folds its bands.", "In our tests on oxides, the gap in r²SCAN with a U missed measured ones by 0.5 eV on average, and was about as often too wide as too narrow.", "r²SCAN+U can choose the wrong magnetic order, or give one to a crystal that really has none."], "caution": "Some of these results are doubtful; see the notes after them.", "values": {"formation_energy_eV_per_atom": -2.609, "energy_above_hull_meV_per_atom": 6, "band_gap_eV": 1.07, "gap_is_direct": true, "least_direct_gap_eV": 1.07, "density_g_per_cm3": 3.85, "volume_Å3_per_atom": 11.44, "magnetic_order": "antiferromagnetic", "kind_of_order_is_decided_in_this_method": true, "net_moment_μB_per_formula_unit": 0.0, "dimensions_of_bonding": 3, "is_polar": false, "nearest_neighbours_Å": {"Ti–O": 1.98, "V–O": 1.99, "Na–O": 2.39}, "neighbours": {"Na": "6 O (4 at 2.39 and 2 at 2.40 Å) [NaO₆ octahedron, angles 74 to 106°]", "Ti": "6 O at 1.98 Å [TiO₆ octahedron, angles 84 to 96°]", "V": "6 O (2 at 1.99, 2 at 2.01 and 2 at 2.09 Å) [VO₆ octahedron, angles 83 to 98°]", "O1": "1 Ti at 1.98 Å, 2 V at 2.01 Å and 2 Na at 2.40 Å", "O2": "1 Ti at 1.98 Å, 2 V at 1.99 and 2.09 Å and 2 Na at 2.39 Å"}, "shortest_distances_of_other_pairs_Å": {"V–V": 2.93, "Na–Na": 2.96, "Ti–V": 2.96, "Na–V": 3.22, "Na–Ti": 3.25}, "lowest_mixture_of_other_formulas": [{"formula": "NaVO2", "space_group": "R-3m", "share_of_atoms": 0.436, "formation_energy_eV_per_atom": -2.346, "structure_is_from": "the Materials Project"}, {"formula": "Na4Ti5O12", "space_group": "P-3", "share_of_atoms": 0.382, "formation_energy_eV_per_atom": -2.972, "structure_is_from": "the Materials Project"}, {"formula": "V2O3", "space_group": "C2/c", "share_of_atoms": 0.182, "formation_energy_eV_per_atom": -2.517, "structure_is_from": "the Materials Project"}], "energy_above_that_mixture_meV_per_atom": 6}, "structure": {"cell": {"a": 5.207, "b": 8.849, "c": 5.748, "beta": 108.15}, "sites": [["Na", "4g", 0, 0.1706, 0], ["Ti", "2c", 0, 0, 0.5], ["V", "4h", 0, 0.3347, 0.5], ["O", "4i", 0.2587, 0, 0.3098], ["O", "8j", 0.2195, 0.1663, 0.6924]], "relaxed_in": "r²SCAN+U (U = 1.4 eV on Ti and 1 eV on V)", "before_relaxation": {"source": "a calculated one from the Alexandria database", "space_group": "C2/m", "cell": {"a": 5.299, "b": 8.976, "c": 5.828, "beta": 107.84}, "sites": [["Na", "4g", 0, 0.1703, 0], ["Ti", "2c", 0, 0, 0.5], ["V", "4h", 0, 0.3356, 0.5], ["O", "4i", 0.2569, 0, 0.3095], ["O", "8j", 0.219, 0.1657, 0.6905]]}}, "notes_on_the_results": {"notes": ["Through its 6 O, Na shares edges with 3 Na, 2 Ti and 4 V, and corners with 2 Ti and 4 V. Through its 6 O, Ti shares edges with 4 Na and 6 V, and corners with 4 Na. Through its 6 O, V shares edges with 4 Na, 3 Ti and 3 V, and corners with 4 Na.", "The relaxed crystal is itself among the listed phases, one from Alexandria.", "Occupations of the d shells' natural orbitals, out of 1 for each spin, with U = 1.4 eV on Ti and 1 eV on V: Ti, 0.31, 0.30, 0.17 × 2, 0.16 in both spins; V, majority 0.97, 0.96, 0.28, 0.23, 0.15 and minority 0.24, 0.21, 0.10, 0.08 × 2.", "The electrons with a U may settle in several states, and this is the lowest that a search found in this cell."]}, "run_times": {"relaxation_and_ground_state": ["The learned potential PET-OMat, first guess at the structure, which DFT may not use (11 atoms): 6 s on 4 vCPUs (AMD EPYC).", "r²SCAN+U single point, 11 runs: from 12 s to 38 s (both of those: 11 atoms, 100 k-points, spin-polarised, light settings) on 4 vCPUs (Intel Xeon), summing to 3.0 min.", "r²SCAN+U single point, 13 runs (spin-polarised): from 4 s (22 atoms, 48 k-points, light settings) to 22 s (22 atoms, 180 k-points) on 16 vCPUs, summing to 2.2 min.", "r²SCAN+U search for the lowest filling of the orbitals, 2 runs (spin-polarised, light settings): 10 s (22 atoms, 12 k-points) and 2.7 min (11 atoms, 3×3×3 k-mesh) on 4 vCPUs (Intel Xeon).", "r²SCAN+U relaxation, 3 runs (spin-polarised): from 10 s (11 atoms, 180 k-points, 6 steps) to 12 s (22 atoms, 45 k-points, 7 steps) on 16 vCPUs, summing to 34 s.", "r²SCAN+U single point with band energies, 2 runs (22 atoms, 180 k-points, spin-polarised): 14 s (bands at 83 k-points) and 15 s (bands at 5 k-points) on 16 vCPUs.", "Together these used 75 vCPU-minutes."]}}